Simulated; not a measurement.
{"formula": "Ba2Ni2Ge2N", "space_group": "C2/m", "property": "plasma frequency and Fermi velocity", "method": {"name": "r²SCAN", "program": "The DFT code and BoltzTraP2 26.3.1", "known_error": "In our tests on 28 metals, its plasma frequencies missed the measured ones by 13% in the median and were mostly too high, most of all in the magnets Fe and FeSn, at 1.7 and 2.6 times the measured."}, "notes": ["BoltzTraP2 interpolated the bands from 1031 irreducible k-points. The sums over the Fermi surface are at 300 K, without spin–orbit coupling. The plasma frequency is Drude's, unscreened. All electrons are taken to have one mean free path λ, which isn't calculated. Correlations that make electrons heavier are left out."], "structure": {"cell": {"a": 12.393, "b": 4.078, "c": 7.48, "beta": 126.9}, "sites": [["Ba", "4i", 0.4443, 0, 0.2005], ["Ni", "4i", 0.1656, 0, 0.2448], ["Ge", "4i", 0.2124, 0, 0.6044], ["N", "2a", 0, 0, 0]], "relaxed_in": "r²SCAN", "starting_structure": "a calculated one from the Alexandria database"}, "values": {"plasma_frequency_eV": 3.19, "rms_fermi_velocity_1e5_m_per_s": 4.63, "resistivity_times_mean_free_path_1e-16_ohm_m2": 23.5, "lowest_plasma_frequency_eV": 1.65, "highest_plasma_frequency_eV": 4.05, "resistivity_times_mean_free_path_along_best_axis_1e-16_ohm_m2": 15.2, "resistivity_times_mean_free_path_along_worst_axis_1e-16_ohm_m2": 70.4}, "ground_state": {"method": "r²SCAN", "program": "dft", "energy_above_hull_meV_per_atom": 30, "magnetic_order": "none"}, "notes_on_the_results": {"notes": ["The plasma frequency is 4.05 eV along b, 3.38 at 26° from the normal to the ab plane and 1.65 at 7° from [10−1], with a root mean square of 3.19. On their own k-mesh, these sums have 0.39 states per eV and atom at the Fermi level.", "The resistivity times λ is 15.2 × 10⁻¹⁶ Ω m² along b, 21.1 at 26° from [101] and 70.4 at 8° from [10−1], with a harmonic mean of 23.5."]}, "run_times": {"this_property": ["r²SCAN single point with band energies, 5 runs (7 atoms, 288 k-points): from 10 s (bands at 148 k-points) to 22 s (bands at 1,031 k-points) on 16 vCPUs (AMD EPYC), summing to 77 s.", "BoltzTraP2, band interpolation and Boltzmann transport, 3 runs (7 atoms, 5 bands): from 3 s (148 irreducible k-points) to 5 s (1,031 irreducible k-points) on 4 vCPUs (AMD EPYC), summing to 12 s.", "Together these used 21 vCPU-minutes."]}}